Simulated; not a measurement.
{"formula": "LaRh3PtB", "space_group": "P6/mmm", "property": "plasma frequency and Fermi velocity", "method": {"name": "r²SCAN", "program": "The DFT code and BoltzTraP2 26.3.1", "known_error": "In our tests on 28 metals, its plasma frequencies missed the measured ones by 13% in the median and were mostly too high, most of all in the magnets Fe and FeSn, at 1.7 and 2.6 times the measured."}, "notes": ["BoltzTraP2 interpolated the bands from 1482 irreducible k-points. The sums over the Fermi surface are at 300 K, without spin–orbit coupling. The plasma frequency is Drude's, unscreened. All electrons are taken to have one mean free path λ, which isn't calculated. Correlations that make electrons heavier are left out."], "values": {"plasma_frequency_eV": 3.74, "rms_fermi_velocity_1e5_m_per_s": 3.25, "resistivity_times_mean_free_path_1e-16_ohm_m2": 12.7, "lowest_plasma_frequency_eV": 3.01, "highest_plasma_frequency_eV": 4.89, "resistivity_times_mean_free_path_along_best_axis_1e-16_ohm_m2": 7.65, "resistivity_times_mean_free_path_along_worst_axis_1e-16_ohm_m2": 18.8}, "structure": {"cell": {"a": 5.444, "c": 7.421}, "sites": [["La", "1a", 0, 0, 0], ["La", "1b", 0, 0, 0.5], ["Rh", "6i", 0.5, 0, 0.3018], ["Pt", "2c", "1/3", "2/3", 0], ["B", "2d", "1/3", "2/3", 0.5]], "relaxed_in": "r²SCAN", "starting_structure": "a calculated one, made by putting other elements into a structure from the Materials Project or the Crystallography Open Database and relaxing it with the learned potential PET-OMat"}, "ground_state": {"method": "r²SCAN", "program": "dft", "energy_above_hull_meV_per_atom": 0, "magnetic_order": "none"}, "notes_on_the_results": {"notes": ["The plasma frequency is 3.01 eV in the ab plane and 4.89 along c, with a root mean square of 3.74. On their own k-mesh, these sums have 0.81 states per eV and atom at the Fermi level.", "The resistivity times λ is 18.8 × 10⁻¹⁶ Ω m² in the ab plane and 7.65 along c, with a harmonic mean of 12.7."]}, "run_times": {"this_property": ["r²SCAN single point with band energies (12 atoms, 294 k-points, bands at 48 k-points): 20 s on 4 vCPUs (AMD EPYC).", "r²SCAN single point with band energies, 9 runs (12 atoms, 294 k-points): from 11 s (bands at 95 k-points) to 24 s (bands at 741 k-points) on 16 vCPUs (AMD EPYC), summing to 3.1 min.", "BoltzTraP2, band interpolation and Boltzmann transport, 5 runs (12 atoms, 10 bands): from 5 s (48 irreducible k-points) to 29 s (1,482 irreducible k-points) on 4 vCPUs (AMD EPYC), summing to 52 s.", "Together these used 55 vCPU-minutes."]}}